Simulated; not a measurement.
{"fragment": "Co(CO)3(NO)", "formula": "CoC3NO4", "covered_by": "Co*, 16 in the cell, or 17.6 a nm²", "face": "CoAl(110)", "about": "Part of a network of reactions for the thermal atomic layer deposition of CoAl on itself. The slab was cut from the crystal at rev-vdW-DF2's lattice (a = 2.839 Å), and is 6.2 Å thick, with its lowest 50% of atoms held and Al and Co outermost. It's the face that NiAl and RhAl have lowest in rev-vdW-DF2, and its surface energy is 5% above that of CoAl's own lowest, (210), at the middle of the film's range of chemical potentials. In rev-vdW-DF2's tests of this slab with Cl, CO and an adatom, a finer k-mesh than the energies' moved an energy of adsorption by up to 0.02 eV (0.8%), a wider cell (where the site was the same) by 0.006 eV (0.3%), and more held layers by 0.04 eV (1.9%), where the percentages are of those energies' mean size. The clean slab has no moment in rev-vdW-DF2, but r²SCAN+rVV10 has a magnetic state that is 41 meV an atom lower, which isn't used.", "method": "Plane-wave PAW DFT in our DFT code. rev-vdW-DF2 made the structures and vibrations, from starts that learned potentials proposed, and r²SCAN+rVV10, optB88-vdW and RPBE are single points on those structures. optB88-vdW is close kin to rev-vdW-DF2, so their agreement shows little. RPBE has no dispersion, so it binds large fragments too weakly, to the slab and to each other. A star marks what is adsorbed. Energies are electronic, with no zero-point energy unless they say so. PET-MAD ran with D3 dispersion. The slab is Al32Co32, with its lowest 32 atoms held, in a cell of 0.91 nm² by 25 Å, with a dipole correction. Its k-mesh is 2×2 shifted for structures and 3×3 shifted for energies, which are extrapolated from a Gaussian smearing of 0.2 eV. Each energy had a search for lower electronic states. rev-vdW-DF2's also tested for a magnet, and the other methods have spin only where it found one. In a bond or a structure the slab's atoms are marked (s) and the layer's (l), and z is from the slab's highest atom under the layer alone. Atoms count as bonded within 1.22 times the sum of their covalent radii plus 0.1 Å, and hollows of different stacking aren't told apart. Wavenumbers are with the slab held still, so by the reduced mass the stretch of a bond to one of its atoms is too low, by up to about half where that atom is much the lighter. The layer is held still too, so the stretch of a heavy atom's bond to one of its light atoms can be several times too low. The layer serves as the surface. Its atoms stay near their places in the lowest arrangement found in which all touch the slab, and none of the slab's moves by over about 1.8 Å. Each energy is taken against that layer alone. Whatever the equation names is added to the whole layer. Whether such a layer would form, or last at a process's temperature, isn't tested here.", "the_layer_alone_in_rev-vdW-DF2": {"copies_by_their_bonds": {"Co to 2 Al and 2 Co": 16}, "contacts_of_bonding_length_between_copies": {"Co–Co": 32}}, "known_errors": ["Against 9 binding energies of H, O and small molecules on Ru, Rh and Ir, derived from measurements, the mean absolute error was 0.33 eV (29% of the mean size) in rev-vdW-DF2, 0.49 (43%) in r²SCAN+rVV10, 0.33 (29%) in optB88-vdW and 0.29 (25%) in RPBE. In rev-vdW-DF2, all of them were too strong. RPBE's error is mostly that of NH₃ and two alkanes, which it binds too weakly or not at all. In rev-vdW-DF2, 7 differences between them of over 0.2 eV (0.61 on average) were 25% off, and 100% had the right sign. So rev-vdW-DF2 missed our pass mark (0.2 eV and 25%, with differences under 50% off and 85% right in sign). Trends between faces are barely tested. No measured case had a halogen, a precursor or a large ligand, or was on Mo or a compound.", "In all 26 whole reactions that were checked against tabulated enthalpies (of metal halides, carbonyls and RuO₄), all four methods put the way from the gaseous precursor to the film too far uphill, by a mean 1.6 to 1.9 eV a molecule (47% to 57% of the mean size). Their spread doesn't show this error, and how it's shared among the steps is unknown.", "That check is of clean faces. Among spectators only two values were checked, water's binding among O on Ru and CO's barrier to burning among O on Rh (with 0.44 of a layer, against the measured 0.5), and the mean absolute error was 0.18 eV (20% of the mean size) in rev-vdW-DF2, 0.33 (37%) in r²SCAN+rVV10, 0.18 (21%) in optB88-vdW and 0.27 (30%) in RPBE. These are too few for a pass.", "A lower arrangement may exist. A fragment that is no step's reactant has seldom had such a start.", "Of 161 random states and tops on covered faces, a search twice as long from another seed found one lower by over 0.1 eV for 29 (18%), by 1.12 eV at most, and only a higher one for 25. It found one for 1 of the 2 that had none.", "In 14 random cases with no spin in the narrower cells, VASP's r²SCAN+rVV10 gave the saddles' heights over their two ends within 0.008 eV of this program's on average (1.0% of their mean size), and 0.04 eV at worst."], "search": "The learned potential PET-MAD relaxed 112 starts, and then 96 changes to the lowest. The starts brought the free molecule down onto the layer, and as that could bond its centre to the surface, 72 more were docked. Another learned potential relaxed the lowest again, with more starts. DFT relaxed 5 of the proposed structures.", "reaction": "Co(CO)3(NO)(g) → Co(CO)3(NO)*", "its_energy_eV": {"covered": {"rev-vdW-DF2": -4.0, "optB88-vdW": -3.82, "RPBE": -1.31, "signs": "agree"}}, "in_rev-vdW-DF2": {"bonded": "Co to 4 Co; C to 3 Co (×2); O to 1 Co; O to 2 Co (×2); N to 2 Co", "bonds_to_the_slab_Å": {"Co1–Co(l)": [2.35, 2.47, 2.57, 2.73], "C2–Co(l)": [1.88, 2.18, 2.29], "O3–Co(l)": [2.17], "C6–Co(l)": [1.89, 1.93, 2.27], "O7–Co(l)": [2.03, 2.1], "N8–Co(l)": [1.79, 1.87], "O9–Co(l)": [1.98, 2.07]}, "own_bonds_Å": {"Co1–C2": 1.9, "C2–O3": 1.23, "Co1–C4": 1.76, "C4–O5": 1.15, "Co1–C6": 1.92, "C6–O7": 1.29, "Co1–N8": 1.92, "N8–O9": 1.37}, "bader_charge_e": -2.02, "bader_charges_e": {"Co1": 0.64, "C2": 0.45, "O3": -1.08, "C4": 0.95, "O5": -1.09, "C6": 0.25, "O7": -1.08, "N8": -0.46, "O9": -0.61}, "work_function_eV": {"the_layer_alone": 5.24, "with_it": 5.72}, "moment_of_the_cell_μB": {"the_layer_alone": 33.8, "with_it": 29.88}, "wavenumbers_cm-1": "50 58 120 152 163 187 235 240 271 298 315 329 365 375 383 396 417 446 473 494 507 550 583 866 1266 1517 2035", "structure_Å": "Co1 0.00 0.00 3.77; C2 0.29 1.86 3.51; O3 0.21 2.93 4.10; C4 -0.12 0.02 5.52; O5 -0.25 0.05 6.67; C6 -1.79 -0.17 3.08; O7 -2.99 -0.19 3.53; N8 0.73 -1.66 3.14; O9 1.07 -2.95 3.44; Co(l) -1.19 1.27 2.02; Co(l) 1.27 1.35 1.99; Co(l) 1.86 -0.90 1.98; Co(l) -0.73 -1.38 2.01; Co(l) 0.19 3.59 2.03; Co(l) -3.28 -1.47 1.98; Co(l) -3.80 1.08 2.06; Co(l) 2.55 -3.42 2.08; Co(l) 0.01 -3.79 2.00"}, "notes": ["So that value says nothing of the layer's effect, and isn't given."], "doubts": ["Some of these results are doubtful; see the notes after them."], "notes_on_the_results": {"doubts": ["Co(CO)3(NO)* has a moment, but r²SCAN+rVV10 would make the whole slab a magnet. So that method ran without spin, and its energy includes rev-vdW-DF2's change with spin, of -3.14 eV.", "Co(CO)3(NO)* has a moment in RPBE that differs from rev-vdW-DF2's by over 2 μB, so that energy may include the slab's own magnetism.", "On PET-MAD 27 of 112 starts of Co(CO)3(NO)* broke up, so it may split as it lands. Its state is only the lowest that stayed whole.", "The layer alone has a moment, but r²SCAN+rVV10 would make the whole slab a magnet. So that method ran without spin, and its energy includes rev-vdW-DF2's change with spin, of -5.00 eV.", "The layer alone has a moment in RPBE that differs from rev-vdW-DF2's by over 2 μB, so that energy may include the slab's own magnetism."]}, "run_times": ["a search for a fragment's layers with the learned potential PET-MAD (85 atoms): 2,120 s on 16 vCPUs (AMD EPYC).", "anneals by molecular dynamics, and relaxations with a learned potential, and not DFT (80 atoms): 112 s on one shared H100.", "relaxations with a learned potential, and not DFT, 2 runs (80 to 89 atoms): 1 to 9 s each on one shared H100.", "rev-vdW-DF2 relaxation of a slab in our DFT code, 10 runs (80 to 89 atoms): 135 to 431 s each on 16 vCPUs (AMD EPYC).", "rev-vdW-DF2 single point on a slab in our DFT code, with a search for lower electronic states, 6 runs (80 to 89 atoms): 38 to 337 s each on 16 vCPUs (AMD EPYC).", "a search for a fragment's poses with the learned potential PET-MAD (89 atoms): 2,089 s on 16 vCPUs (Intel Xeon).", "r²SCAN+rVV10 single point on a slab in our DFT code, with a search for lower electronic states, 2 runs (80 to 89 atoms): 157 to 191 s each on 16 vCPUs (AMD EPYC, Intel Xeon).", "optB88-vdW single point on a slab in our DFT code, with a search for lower electronic states, 2 runs (80 to 89 atoms): 337 to 712 s each on 16 vCPUs (AMD EPYC, Intel Xeon).", "RPBE single point on a slab in our DFT code, with a search for lower electronic states, 2 runs (80 to 89 atoms): 169 to 297 s each on 16 vCPUs (AMD EPYC, Intel Xeon).", "rev-vdW-DF2 force constants of an adsorbate by finite differences in our DFT code, 2 runs (89 atoms): 571 to 1,226 s each on 16 vCPUs (AMD EPYC, Intel Xeon)."]}